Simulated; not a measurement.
{"property": "binding energies and charge levels of a defect pair", "host": "α-quartz SiO₂", "formula": "SiO2", "space_group": "P3_221", "defect": "Hf on a site of Si next to an interstitial Li", "symbol": "Hf_Si–Li_i", "method": "The defects' values and the gaps are calculated by DFT, and not measured. The main ones are the hybrid HSE06's, with PBE0's and r²SCAN's beside them where those were obtained. The program is the DFT code, a plane-wave PAW code, at 420 eV, with one mean-value k-point in each supercell. In every functional the cell is held at r²SCAN's lattice, and the host's sites and the distances between them are r²SCAN's. At each charge r²SCAN relaxed many starts in the small cell (sites, bonds made or broken, spins and random moves), and the best of those in the main cell. HSE06 then relaxed the best few at the charges that might be stable, with further starts where a carrier might settle on one atom. PBE0, whose gap is wider, relaxed HSE06's lowest states again. Charged cells have Kumagai and Oba's correction (Phys. Rev. B 89, 195205), by our own code, with the static permittivity. Band edges are the perfect crystal's in the same functional, a hybrid's from a coarse mesh plus r²SCAN's change to a fine one, and they aren't shifted to the measured gap. As a check of the size, r²SCAN's lowest structures were relaxed again in the large cell. There is no spin–orbit coupling, dispersion term or vibrational energy. Each run's spin is collinear and fixed. Open shells with no net spin were tried only on dangling bonds in a covalent crystal, or where some moments had turned over by themselves. Holes on separate anions were mostly tried only with parallel spins, so their net spin is undecided.", "known_error": "Against 60 measured levels of pairs, most of them in Si and none a deep one in an oxide, this method's HSE06 missed by 0.09 eV on average and by at most 0.42, so close levels or spins may be in the wrong order, and 14 of the 60 came out metastable or at or beyond a band's edge. Against 18 measured binding energies HSE06 missed by 0.21 eV on average and by at most 0.74, nearly always binding too strongly. Other functionals' values weren't checked against measurements. Levels in wide-gap oxides and nitrides are probably less sure, since they move with the share of exact exchange. The large cell moved about 95% of r²SCAN's levels and bindings by 0.09 eV or less, though it tends to move a layered host's further. Searching 61 defects again, with three times the random moves, found a lower state in HSE06 for 5 of them, by 0.2 to 0.5 eV, and at 7 of 183 stable charges.", "definitions": "The two parts are nearest neighbours of their kinds of site, and an interstitial lies beside its partner or on an atom beside it. A binding energy is the separate parts' energy less the pair's, so it's positive where they attract. At a fixed charge the parts share it in the cheapest way that their counted states allow, which may leave a hole (h⁺) or an electron (e⁻) to the crystal. At a given Fermi level each has its own stable charge, and electrons come and go at that level. A neutral defect is the lowest of its neutral state and its charged ones with their carriers given to the crystal, at the band's edge or self-trapped. Each charge has the lowest sites, shape and spin that were found for it, so a level may join states on unlike sites. Levels are thermodynamic. Stable charges, structures and unlabelled values are HSE06's. A level at or just beyond an edge is of a localised state, and may lie inside the real gap, above all where HSE06's is too narrow. Another functional's values are for the same charges, from its own valence band, and may lie outside its own gap. They're left out where no such state was obtained in it, or its lowest isn't counted. A state isn't counted if a carrier has over 30% of its weight spread on the far half of the atoms, so shallow, hydrogen-like levels are missing, and such a donor or acceptor shows as charged across the gap. Nor is one in which the host breaks down at an extreme charge, by joining its anions with more holes than the parts bring or by further atoms leaving their sites, though most that have a milder charge's shape do count, as do most pairs with v_O at +2. Such states weren't searched in full. A state's energy is its cell's less the perfect cell's, with its electrons exchanged at the valence band's top and no reservoir for its atoms. Its nearest atoms are in Å from its middle. An atom's moment is the spin in its share of the cell, which can be a neighbour's dangling bond's. A small v is a vacancy.", "notes_with_values_in_HSE06_unless_they_name_another_method": ["Some of these results are doubtful; see the notes after them."], "band_gap_eV": {"HSE06": 7.78, "PBE0": 8.55, "r2SCAN": 6.6}, "binding_energies": {"at_fixed_charge": [{"reaction": "Hf_Si(0) + Li_i(+1) → Hf_Si–Li_i(+1)", "binding_eV": {"HSE06": 0.1, "PBE0": 0.1, "r2SCAN": 0.1, "r2SCAN_in_the_large_cell": 0.08}}, {"reaction": "Hf_Si(0) + Li_i(-1) → Hf_Si–Li_i(-1)", "binding_eV": {"HSE06": 1.19, "PBE0": 1.19, "r2SCAN": 1.18, "r2SCAN_in_the_large_cell": 1.07}}], "by_fermi_level_in_HSE06": [{"fermi_level": "the valence band's top", "reaction": "Hf_Si(0) + Li_i(+1) → Hf_Si–Li_i(+1)", "binding_eV": {"HSE06": 0.1}}, {"fermi_level": "mid-gap", "reaction": "Hf_Si(0) + Li_i(+1) → Hf_Si–Li_i(+1)", "binding_eV": {"HSE06": 0.1}}, {"fermi_level": "the conduction band's bottom", "reaction": "Hf_Si(0) + Li_i(-1) → Hf_Si–Li_i(-1)", "binding_eV": {"HSE06": 1.19}}], "between_neutral_defects_in_HSE06": {"binding_eV": {"HSE06": 1.07}, "with_their_carriers_in_the_crystal": []}}, "stable_charges_in_HSE06": [1, -1], "charge_transition_levels": [{"transition": "(+1/-1)", "above_valence_band_eV": {"HSE06": 6.22, "PBE0": 6.61, "r2SCAN": 5.35, "r2SCAN_in_the_large_cell": 5.39}, "below_conduction_band_in_HSE06_eV": 1.56}], "levels_of_metastable_charges_between": [{"transition": "(+1/0)", "above_valence_band_eV": {"HSE06": 6.46, "r2SCAN": 5.55}, "below_conduction_band_in_HSE06_eV": 1.32}, {"transition": "(0/-1)", "above_valence_band_eV": {"HSE06": 5.98, "r2SCAN": 5.15}, "below_conduction_band_in_HSE06_eV": 1.8}], "parts_alone": {"Hf_Si": {"stable_charges_in_HSE06": [0], "charge_transition_levels": [], "levels_at_or_just_beyond_an_edge_in_HSE06": [{"transition": "(0/-1)", "above_valence_band_eV": {"HSE06": 7.77, "PBE0": 8.18, "r2SCAN": 6.81, "r2SCAN_in_the_large_cell": 6.85}, "below_conduction_band_in_HSE06_eV": 0.01, "below_conduction_band_in_PBE0_eV": 0.37}]}, "Li_i": {"stable_charges_in_HSE06": [1, -1], "charge_transition_levels": [{"transition": "(+1/-1)", "above_valence_band_eV": {"HSE06": 6.76, "PBE0": 7.16, "r2SCAN": 5.89, "r2SCAN_in_the_large_cell": 5.89}, "below_conduction_band_in_HSE06_eV": 1.02}], "levels_of_metastable_charges_between": [{"transition": "(+1/0)", "above_valence_band_eV": {"HSE06": 7.43, "r2SCAN": 6.48}, "below_conduction_band_in_HSE06_eV": 0.35}, {"transition": "(0/-1)", "above_valence_band_eV": {"HSE06": 6.1, "r2SCAN": 5.29}, "below_conduction_band_in_HSE06_eV": 1.69}]}}, "states": [{"method": "HSE06", "charge": 1, "stable_for_fermi_levels_eV": [0.0, 6.22], "net_spin_μB": 0, "structure": "One Li lies between the sites, with 4 O at 1.96 to 1.98 Å and 1 Si at 2.58 Å. One Hf lies 0.35 Å from a 4-fold site of Si, with 4 O at 1.90 to 1.96 Å. Those two atoms are 2.83 Å apart.", "energy_eV": {"HSE06": -15296.316}, "of_which_Kumagai_Oba_correction_eV": 0.594, "nearest_atoms": ["Li 1.42 0.01 0.00", "Hf -1.42 -0.01 0.00", "O -2.42 1.38 0.82", "O -2.46 -1.36 -0.81", "O -0.02 0.70 -1.18", "O 0.00 -0.71 1.17", "O 2.94 -1.05 -0.64", "O 2.94 1.08 0.65"], "next_state_found": {"method": "HSE06", "higher_by_eV": {"HSE06": 0.09}, "net_spin_μB": 0, "structure": "One Hf lies 0.36 Å from a 4-fold site of Si, with 4 O at 1.90 to 1.95 Å. One Li lies between the sites, with 4 O at 1.96 to 1.97 Å and 1 Si at 2.56 Å. Those two atoms are 2.80 Å apart."}}, {"method": "HSE06", "charge": 0, "stable_for_fermi_levels_eV": null, "net_spin_μB": 1, "structure": "One Li lies between the sites, with 4 O at 1.82 to 1.98 Å and 1 Si at 2.58 Å. One Hf lies 0.39 Å from a 4-fold site of Si, with 4 O at 1.94 to 2.05 Å. Those two atoms are 2.91 Å apart. Its largest moments, in μB, are 0.60 on Hf.", "energy_eV": {"HSE06": -15289.853}, "of_which_Kumagai_Oba_correction_eV": 0}, {"method": "HSE06", "charge": -1, "stable_for_fermi_levels_eV": [6.22, 7.78], "net_spin_μB": 0, "structure": "One O lies between the sites, with 1 Si at 1.75 Å and 1 Hf at 1.89 Å. One Hf lies 0.68 Å from a 4-fold site of Si, with 4 O at 1.89 to 2.16 Å. One Li lies between the sites, with 4 O at 1.83 to 2.04 Å and 1 Si at 2.63 Å. A 2-fold site of O is empty, 1.80 Å from the O, 1.12 Å from the Hf and 3.50 Å from the Li.", "energy_eV": {"HSE06": -15283.875}, "of_which_Kumagai_Oba_correction_eV": 0.086, "nearest_atoms": ["O 1.27 -0.82 -0.99", "Hf 0.38 0.03 0.45", "Li -2.44 0.03 0.83", "Si 1.27 2.20 -0.86", "Si 1.31 -1.76 -2.46", "O -1.16 1.19 1.43", "O -1.24 -1.13 0.04", "O 1.16 -0.46 2.17", "O -4.01 -0.55 1.93", "O -4.04 0.75 -0.21"], "next_state_found": {"method": "HSE06", "higher_by_eV": {"HSE06": 0.05}, "net_spin_μB": 0, "structure": "One O lies between the sites, with 1 Si at 1.74 Å and 1 Hf at 1.89 Å. One Li lies between the sites, with 4 O at 1.84 to 2.04 Å. One Hf lies 0.68 Å from a 4-fold site of Si, with 4 O at 1.89 to 2.15 Å. A 2-fold site of O is empty, 1.78 Å from the O, 3.49 Å from the Li and 1.12 Å from the Hf."}}], "search": {"charges_tried": [-3, -2, -1, 0, 1], "r2SCAN_relaxations_in_the_small_cell": 238, "r2SCAN_relaxations_in_the_main_cell": 29, "HSE06_relaxations": 18}, "host_crystal": {"lattice": "relaxed in r²SCAN", "primitive_cell_Å": ["4.9208 0.0000 0.0000", "-2.4604 4.2615 0.0000", "0.0000 0.0000 5.4165"], "atoms_Å": ["Si 2.3079 0.0000 3.6110", "Si -1.1539 1.9987 1.8055", "Si 1.3064 2.2628 0.0000", "O -1.0889 3.1153 2.9720", "O 0.3069 1.7608 1.1665", "O 0.7820 3.6469 4.7775", "O 3.2424 0.6146 2.4444", "O 1.3715 1.1462 4.2499", "O 2.7673 2.5007 0.6389"], "static_permittivity_in_r2SCAN_xx_yy_zz": [4.4, 4.4, 4.6], "supercells": {"small": {"atoms": 72, "nearest_image_Å": 10.1}, "main": {"atoms": 144, "nearest_image_Å": 13, "matrix": [[-2, 1, 0], [-2, -3, 0], [2, 1, 2]], "k_point": [0.23, -0.23, -0.25]}, "large": {"atoms": 288, "nearest_image_Å": 16.9}}}, "notes_on_the_results": {"notes_with_values_in_HSE06_unless_they_name_another_method": ["Hf_Si–Li_i(-1) has more of the host's atoms off their sites than at +1, so its further carriers may be held by the rearranged host as much as by the defect.", "Hf_Si(-2) has a state in which atoms of the host have left their sites to take the further electrons, which isn't counted. It would lie under the more positive charges for a Fermi level above 7.18 eV.", "Li_i(-1) has more of the host's atoms off their sites than at +1, so its further carriers may be held by the rearranged host as much as by the defect."]}, "run_times": ["search of many r²SCAN relaxations, four at a time, in the small cell, 8 runs (72 to 73 atoms): 354 to 1,385 s each on 16 vCPUs (AMD EPYC).", "r²SCAN relaxation, in the main cell, 30 runs: 29 to 193 s each on 8 vCPUs (AMD EPYC, Intel Xeon).", "HSE06 band edges, in the primitive cell (9 atoms): 14 s on 32 vCPUs (AMD EPYC).", "r²SCAN band edges, in the primitive cell, 2 runs (9 atoms): 5 to 16 s each on 32 vCPUs (AMD EPYC).", "HSE06 relaxation, in the main cell, 19 runs: 5 to 20 s each on one H100.", "r²SCAN relaxation, in the large cell: 27 s on 32 vCPUs (AMD EPYC).", "r²SCAN relaxation, in the large cell, 2 runs: 6 to 7 s each on one H100.", "PBE0 relaxation, in the main cell, 3 runs: 5 to 6 s each on one H100.", "PBE0 band edges, in the primitive cell (9 atoms): 12 s on 32 vCPUs (AMD EPYC)."]}